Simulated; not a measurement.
{"formula": "CoIn2IO8", "space_group": "Cmmm", "property": "magnetic ground state among collinear orders", "method": {"name": "r²SCAN", "program": "our DFT code", "known_error": "On insulators without a U in our tests, it told rightly whether a magnet has a net moment or is an antiferromagnet in 124 of 135, missed measured ordered moments by 0.4 μB on average, and gave an order to 9 of 22 that really have none. Its competing phases and elements may have used any of our builds. Put on one zero, their energies agreed within 0.13 meV per atom in nine of ten, but about one magnetic run in fifty ended in another state."}, "notes": ["The moments are spins alone, and a site's is that within a sphere whose radius is about 0.4 of its atom's shortest bond.", "A label such as O1 counts that element's sites, in the structure's order.", "The values with spin–orbit coupling rest on a further run, with no atom moved and the spins started along c. All the others leave it out."], "caution": "Some of these results are doubtful; see the notes after them.", "structure": {"cell": {"a": 6.509, "b": 6.874, "c": 6.391}, "sites": [["Co", "2a", 0, 0, 0], ["In", "4l", 0, 0.5, 0.2434], ["I", "2d", 0, 0, 0.5], ["O", "4g", 0.2826, 0, 0], ["O", "4h", 0.2892, 0, 0.5], ["O", "8n", 0, 0.1808, 0.2775]], "relaxed_in": "r²SCAN", "starting_structure": "a calculated one from the Alexandria database"}, "values": {"magnetic_order": "antiferromagnetic", "kind_of_order_is_decided_in_this_method": true, "net_moment_μB_per_formula_unit": 0.0, "site_moments_μB": {"Co": [2.86, -2.86], "O1": [0.21, -0.21], "O3": [0.06, -0.06]}, "with_spin_orbit": {"sizes_of_spin_moments_μB": {"Co": 2.85, "O": {"from": 0.0, "to": 0.21}}}, "without_it_on_the_same_k_points": {"sizes_of_spin_moments_μB": {"Co": 2.86, "O": {"from": 0.0, "to": 0.21}}}, "list_of_orders": [{"order": "the ground state's order (spins opposed in half of the Co–Co pairs at 4.73 Å and all at 6.39 Å)", "energy_meV_per_magnetic_atom": -27}, {"order": "spins opposed in half of the Co–Co pairs at 4.73 Å and none at 6.39 Å", "energy_meV_per_magnetic_atom": -17.1}, {"order": "spins opposed in none of the Co–Co pairs at 4.73 Å and all at 6.39 Å", "energy_meV_per_magnetic_atom": -10.8}, {"order": "spins opposed in all of the Co–Co pairs at 4.73 Å and all at 6.39 Å", "energy_meV_per_magnetic_atom": -10.5}, {"order": "parallel spins", "energy_meV_per_magnetic_atom": 0}]}, "ground_state": {"method": "r²SCAN", "program": "our DFT code", "energy_above_hull_meV_per_atom": 44}, "repeats": [{"of": "relaxation and ground state", "report": ["VASP relaxed CoIn₂IO₈ again in r²SCAN, from our DFT code's structure but with its own starting spins, with VASP's own PAW files and energies of the elements. Our DFT code's values are in brackets.", "It has space group Cmmm, with a = 6.503 Å (6.509 Å), b = 6.868 Å (6.874 Å), c = 6.385 Å (6.391 Å), and no atom shifted by more than 0.006 Å within the cell.", "Formation energy: −1.126 eV per atom (−1.101).", "Volume: 11.88 Å³ per atom (11.91).", "Gap: 1.18 eV (1.16).", "Net moment: 0.00 μB per formula unit (0.00).", "Largest site moment: 2.87 μB (2.86).", "Magnetism: antiferromagnetic, with no net moment. Spins are opposed in half of the Co–Co pairs at 4.73 Å and in all at 6.39 Å. The spins form alternating (111) layers, 3.8 Å apart. The moments within atomic spheres, whose radii are about 0.4 of each atom's shortest bond and so grow with it, are Co ±2.87, O1 ±0.21, O3 ±0.06 μB.", "This is the lowest state found from seven collinear starts. On the structure relaxed from parallel spins, rougher runs with fewer k-points give the states these energies in meV per Co, by the share of Co–Co pairs that are opposed: this order (half at 4.73 Å and all at 6.39 Å), −30; half at 4.73 Å and none at 6.39 Å, −22; none at 4.73 Å and all at 6.39 Å, −17.1; all at 4.73 Å and all at 6.39 Å, −16.3; parallel, 0. With the full k-points, and relaxed only where that promised a gain, this state lies 28 meV per Co below parallel spins. Relaxing this order promised next to no gain, so its structure is the one to which the parallel start relaxed. The list leaves out further states, from −6.2 up."], "run_times": {"this_calculation": ["VASP, r²SCAN single point, 8 runs: from 2.4 min (12 atoms, 72 k-points, light settings) to 17 min (24 atoms, 32 k-points, spin-polarised, light settings) on 4 vCPUs (AMD EPYC), summing to 69 min.", "VASP, r²SCAN single point, 5 runs (spin-polarised): from 3.6 min (12 atoms, 150 k-points) to 19 min (24 atoms, 80 k-points) on 16 vCPUs, summing to 40 min.", "The learned potential PET-OMat, finite-difference Hessian to precondition DFT's relaxation, 2 runs (12 atoms): 7 to 9 s each on 4 vCPUs (AMD EPYC).", "VASP, r²SCAN relaxation, 2 runs (12 atoms, 72 k-points): 3.9 min (spin-polarised, 2 steps) and 5.0 min (5 steps) on 16 vCPUs.", "VASP, r²SCAN single point with band energies (24 atoms, 80 k-points, bands at 191 k-points, spin-polarised): 1.8 h on 16 vCPUs (AMD EPYC).", "Together these used 47 vCPU-hours."]}}], "notes_on_the_results": {"notes": ["By their coarse meshes of k-points, the list's energies can be several meV off.", "Spins are opposed in half of the Co–Co pairs at 4.73 Å and in all at 6.39 Å. The spins form alternating (111) layers, 3.8 Å apart.", "This is the lowest state found from seven collinear starts. The list's distances and energies, per Co, are from rougher runs with fewer k-points, on the structure relaxed from parallel spins. With the full k-points, and relaxed only where that promised a gain, this state lies 27 meV per Co below parallel spins. Relaxing this order promised next to no gain, so its structure is the one to which the parallel start relaxed. The list leaves out further states, from −0.3 up.", "Without a U, the gap in r²SCAN of a compound with moments on an open d shell can be several times too narrow."]}}